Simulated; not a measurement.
{"formula": "TiNi9Sn2", "space_group": "P4/mmm", "property": "Mössbauer parameters", "of": {"nucleus": "119Sn"}, "method": {"name": "r²SCAN", "program": "dft", "known_error": "In our tests its isomer shifts missed 27 measured ones by 0.12 mm/s on average, and its splittings were typically a quarter off, and too large for tin(II)."}, "notes": ["The parameters are for atoms at rest. Velocities are for the γ ray of 23.87 keV. The splitting has the sign of eQVzz, for the excited level's tabulated quadrupole moment Q of −132 mb (Stone, IAEA, INDC(NDS)-0833, 2021).", "The isomer shift is against CaSnO₃ or SnO₂, from the density at the nucleus by a straight line that is fitted to the measured shifts of 27 sites. How well it ranks similar crystals hasn't been tested.", "Spin–orbit coupling is left out, which can move the gradients at and beside Sn. In our tests it moved some heavy elements' by next to nothing, and Bi's in Bi₂Se₃ by over half."], "structure": {"cell": {"a": 3.66, "c": 10.883}, "sites": [["Ti", "1a", 0, 0, 0], ["Ni", "1c", 0.5, 0.5, 0], ["Ni", "2e", 0, 0.5, 0.5], ["Ni", "2h", 0.5, 0.5, 0.3308], ["Ni", "4i", 0, 0.5, 0.1576], ["Sn", "2g", 0, 0, 0.3291]], "relaxed_in": "r²SCAN", "starting_structure": "a calculated one from the Alexandria database"}, "values": {"sites": {"Sn": {"isomer_shift_mm_per_s": 1.39, "quadrupole_splitting_mm_per_s": -0.09, "Vzz_1e21_V_per_m2": 1.04, "asymmetry": 0, "Vzz_axis": "along c"}}}, "ground_state": {"method": "r²SCAN", "program": "dft", "energy_above_hull_meV_per_atom": 4, "magnetic_order": "none"}, "notes_on_the_results": {"notes": ["By Löwdin's projections, Sn's valence shell holds 1.47 s and 3.06 p electrons, of which the p orbital along the axis of Vzz holds 1.03 electrons, and the two across it 1.02 each on average. These counts move charge from anions to cations, so they compare only between sites with like neighbours, and to about 0.03 electron. In our tests an imbalance of under 0.2 electron followed the gradient poorly. In a few test crystals an s electron was worth about +3.6 mm/s of shift, and a p electron −0.4."]}, "run_times": {"this_property": ["r²SCAN single point with electric field gradients (12 atoms, 1,296 k-points): 23 s on 16 vCPUs (AMD EPYC).", "r²SCAN single point with electric field gradients (12 atoms, 588 k-points): 45 s on 4 vCPUs (AMD EPYC).", "r²SCAN single point (12 atoms, 588 k-points): 53 s on 4 vCPUs (AMD EPYC).", "Together these used 13 vCPU-minutes."]}}